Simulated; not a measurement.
{"formula": "Na5V3Cl12", "space_group": "P-62m", "property": "magnetic ground state among collinear orders", "method": {"name": "r²SCAN+U (U = 1 eV on V)", "program": "dft", "known_error": "On oxides and halides with a U in our tests, it told rightly whether a magnet has a net moment or is an antiferromagnet in 158 of 184, missed measured ordered moments by 0.3 μB on average, and gave an order to 10 of 11 that really have none. Its competing phases and elements may have used any of our builds. Put on one zero, their energies agreed within 0.13 meV per atom in nine of ten, but about one magnetic run in fifty ended in another state."}, "notes": ["The moments are spins alone, and a site's is that within a sphere whose radius is about 0.4 of its atom's shortest bond.", "The polarisation is averaged over about 0.1 eV."], "caution": "Some of these results are doubtful; see the notes after them.", "structure": {"cell": {"a": 11.654, "c": 3.726}, "sites": [["Na", "2c", "1/3", "2/3", 0], ["Na", "3f", 0.2924, 0, 0], ["V", "3g", 0.677, 0, 0.5], ["Cl", "3f", 0.5389, 0, 0], ["Cl", "3f", 0.8196, 0, 0], ["Cl", "6k", 0.2013, 0.4441, 0.5]], "relaxed_in": "r²SCAN+U (U = 1 eV on V)", "starting_structure": "a guess, made by putting other elements into another crystal's structure, and relaxing or resizing it with learned potentials"}, "values": {"magnetic_order": "ferromagnetic", "kind_of_order_is_decided_in_this_method": false, "net_moment_μB_per_formula_unit": 8.0, "magnetisation_T": 0.21, "site_moments_μB": {"V": 2.27}, "spin_polarisation_at_fermi_level_percent": 100, "whole_band_gap_of_the_insulating_spin_eV": 5.36, "list_of_orders": [{"order": "parallel spins", "energy_meV_per_magnetic_atom": 0}, {"order": "spins opposed in none of the V–V pairs at 3.73 Å, none at 6.52 Å and 2/3 at 6.83 Å", "energy_meV_per_magnetic_atom": 0.0}, {"order": "spins opposed in none of the V–V pairs at 3.73 Å, 2/3 at 6.52 Å and 2/3 at 6.83 Å", "energy_meV_per_magnetic_atom": 0.2}, {"order": "spins opposed in none of the V–V pairs at 3.73 Å, 2/3 at 6.52 Å and 1/3 at 6.83 Å", "energy_meV_per_magnetic_atom": 0.2}, {"order": "spins opposed in all of the V–V pairs at 3.73 Å, none at 6.52 Å and none at 6.83 Å", "energy_meV_per_magnetic_atom": 41}]}, "ground_state": {"method": "r²SCAN+U", "program": "dft", "energy_above_hull_meV_per_atom": 4}, "notes_on_the_results": {"notes": ["By their coarse meshes of k-points, the list's energies can be several meV off.", "The magnetic order is undecided, since the lowest states are too close to rank with confidence. One of them has opposed spins and no net moment, and the values are for another.", "This is the lowest state found from nine collinear starts. The list's distances and energies, per V, are from rougher runs with fewer k-points, on the structure relaxed from parallel spins. With the full k-points, and relaxed only where that promised a gain, the best other state lies 0.1 meV per V higher. The best other state turns over less often than the simplest orders do, as with two layers up and two down, or unevenly, as with one spin in four. Against parallel spins, the lowest of the simplest lies at +40 meV per V with the full k-points. The list leaves out further states, from +15.9 up.", "The electrons with a U may settle in several states, and this is the lowest that a search found in this cell.", "It is a half-metal, with its gap in the minority spin.", "The crystal comes out as a metal with its U, which suits insulators: a U favours moments, and an order of charges or orbitals that would open a gap can be missed."]}}